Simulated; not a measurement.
{"formula": "CaMo2O2(PO4)2", "space_group": "C2/c", "property": "band gap", "method": {"name": "HSE06, without phonons or spin–orbit coupling", "program": "dft", "known_error": "In our one test on a magnet of a 4d or 5d metal HSE06's gap was about 2 eV wider than the measured one, and in 44 magnetic insulators of 3d metals it missed by 0.7 eV on average."}, "notes": ["An atomic sphere holds only a third to three quarters of a 4d or 5d ion's spin.", "Coordinates of k are in the reciprocal axes of the conventional cell.", "The remaining notes are on the crystal's structure and ground state.", "The gap in r²SCAN+U may be too narrow, but a U on Mo or W can also open a gap in a crystal that is really a metal.", "r²SCAN+U can choose the wrong magnetic order, or give one to a crystal that really has none.", "With a U, an order of the d orbitals can distort a crystal far more than it really does."], "caution": "Some of these results are doubtful; see the notes after them.", "values": {"band_gap_eV": 1.64, "gap_type": "indirect", "valence_top_at": "zone-boundary point k = (0.5, 0.5, −0.5)", "conduction_bottom_at": "Γ", "least_direct_gap_eV": 1.72, "least_direct_gap_at": "zone-boundary point k = (0.5, 0.5, −0.5)", "sizes_of_the_largest_moments_within_atomic_spheres_μB": {"Mo": 1.49}}, "structure": {"cell": {"a": 12.135, "b": 7.459, "c": 9.944, "beta": 126.9}, "sites": [["Ca", "4e", 0, 0.3727, 0.25], ["Mo", "4a", 0, 0, 0], ["Mo", "4c", 0.25, 0.25, 0], ["P", "8f", 0.2051, 0.3744, 0.6583], ["O", "8f", 0.0932, 0.128, 0.9176], ["O", "8f", 0.131, 0.2165, 0.537], ["O", "8f", 0.1376, 0.151, 0.23], ["O", "8f", 0.158, 0.3958, 0.7721], ["O", "8f", 0.1604, 0.4599, 0.0444]], "relaxed_in": "r²SCAN+U (U = 2.7 eV on Mo)", "starting_structure": "a calculated one from the Alexandria database"}, "ground_state": {"method": "r²SCAN+U", "program": "dft", "energy_above_hull_meV_per_atom": 3, "band_gap_eV": 1.42, "magnetic_order": "antiferromagnetic", "kind_of_order_is_decided_in_this_method": false}, "notes_on_the_results": {"notes": ["HSE06 can hold up moments and open a false gap in a compound of a 4d or 5d metal that is really a metal, as many ruthenates and molybdates are.", "The remaining notes are on the crystal's structure and ground state.", "The crystal's relaxation began in space group Fddd with 30 atoms in the primitive cell, and didn't keep that symmetry."]}, "run_times": {"this_property": ["HSE06 single point with band energies, 2 runs (30 atoms, 18 k-points, spin-polarised): 49 s (bands at 4 k-points) and 70 s (bands at 6 k-points) on 16 vCPUs (AMD EPYC).", "PBEsol+U single point, 2 runs (30 atoms, 8 k-points, spin-polarised): 18 to 23 s each on 4 vCPUs (AMD EPYC).", "PBEsol+U search for the lowest filling of the orbitals (30 atoms, 8 k-points, spin-polarised, light settings): 20 s on 4 vCPUs (AMD EPYC).", "Together these used 36 vCPU-minutes."]}}